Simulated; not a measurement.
{"formula": "Zr4CS", "space_group": "C2/m", "property": "plasma frequency and Fermi velocity", "method": {"name": "r²SCAN", "program": "The DFT code and BoltzTraP2 26.3.1", "known_error": "In our tests on 28 metals, its plasma frequencies missed the measured ones by 13% in the median and were mostly too high, most of all in the magnets Fe and FeSn, at 1.7 and 2.6 times the measured."}, "notes": ["BoltzTraP2 interpolated the bands from 3740 irreducible k-points. The sums over the Fermi surface are at 300 K, without spin–orbit coupling. The plasma frequency is Drude's, unscreened. All electrons are taken to have one mean free path λ, which isn't calculated. Correlations that make electrons heavier are left out.", "These are the figures of the magnetic order that is given, and can change much with that order."], "values": {"plasma_frequency_eV": 2.17, "rms_fermi_velocity_1e5_m_per_s": 2.99, "resistivity_times_mean_free_path_1e-16_ohm_m2": 33.4, "lowest_plasma_frequency_eV": 1.88, "highest_plasma_frequency_eV": 2.52, "resistivity_times_mean_free_path_along_best_axis_1e-16_ohm_m2": 25.1, "resistivity_times_mean_free_path_along_worst_axis_1e-16_ohm_m2": 42.2}, "structure": {"cell": {"a": 12.306, "b": 3.392, "c": 6.109, "beta": 116.75}, "sites": [["Zr", "4i", 0.1319, 0, 0.8188], ["Zr", "4i", 0.3796, 0, 0.7444], ["C", "2a", 0, 0, 0], ["S", "2d", 0, 0.5, 0.5]], "relaxed_in": "r²SCAN", "starting_structure": "a calculated one from the Alexandria database"}, "ground_state": {"method": "r²SCAN", "program": "dft", "energy_above_hull_meV_per_atom": null, "magnetic_order": "antiferromagnetic"}, "notes_on_the_results": {"notes": ["The plasma frequency is 2.52 eV at 2° from the normal to the bc plane, 2.08 along b and 1.88 at 2° from c, with a root mean square of 2.17. On their own k-mesh, these sums have 0.38 states per eV and atom at the Fermi level.", "The resistivity times λ is 25.1 × 10⁻¹⁶ Ω m² at 9° from the normal to the bc plane, 38.2 along b and 42.2 at 9° from c, with a harmonic mean of 33.4.", "The remaining notes are on the crystal's structure and ground state.", "The spin density's absolute value adds up to 0.76 μB per formula unit, and the moments within atomic spheres, without their signs, to 0.11. Before it's relaxed, this state lies 1.3 meV per atom below the one without spin, and 1.3 on a finer k-mesh. Another pattern of the spins is too close in energy to rank, so the pattern is in doubt, and with it the bands near the Fermi level. DFT often gives a metal weak moments that the real one lacks, so this one's may not be real.", "The energy above the hull has no value, since the competing phases weren't searched for spins that no one atom holds, which could lower them too. The crystal's state without spin lies at least 80 meV per atom above the hull, by our list of measured and predicted phases in the same method, and perhaps much more."]}, "run_times": {"this_property": ["r²SCAN single point with band energies, 9 runs (6 atoms, 864 k-points, spin-polarised): from 2.0 min (bands at 214 k-points) to 6.6 min (bands at 1,246 k-points) on 4 vCPUs (Intel Xeon), summing to 36 min.", "BoltzTraP2, band interpolation and Boltzmann transport, 3 runs (6 atoms): from 6 s (10 bands, 214 irreducible k-points) to 11 s (8 bands, 1,411 irreducible k-points) on 4 vCPUs (AMD EPYC), summing to 23 s.", "BoltzTraP2, band interpolation and Boltzmann transport (6 atoms, 10 bands, 3,740 irreducible k-points): 43 s on 32 vCPUs (AMD EPYC).", "Together these used 2.8 vCPU-hours."]}}